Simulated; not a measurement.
{"fragment": "C", "formula": "C", "covered_by": "Si*, 18 in the cell, or 13.2 a nm²", "face": "C54-TiSi₂(111)", "about": "Part of a network of reactions for the thermal atomic layer deposition of TiSi2 on itself. The slab was cut from the crystal at rev-vdW-DF2's lattice (a = 4.805, b = 8.267, c = 8.541 Å), and is 6.9 Å thick, with its lowest 42% of atoms held and Si outermost. In rev-vdW-DF2 it had the lowest surface energy of 26 endings of 9 low-index faces that aren't polar, each in its smallest cell, at chemical potentials midway between those of the film's equilibria with its two neighbouring solids. In rev-vdW-DF2's tests of this slab with Cl, CO and an adatom, a finer k-mesh than the energies' moved an energy of adsorption by up to 0.01 eV (1.1%), a wider cell (where the site was the same) by 0.006 eV (0.5%), and more held layers by 0.04 eV (3.5%), where the percentages are of those energies' mean size. The film is taken to be this form of the crystal, though it may grow in another, or be amorphous.", "method": "Plane-wave PAW DFT in our DFT code. rev-vdW-DF2 made the structures and vibrations, from starts that learned potentials proposed, and r²SCAN+rVV10, optB88-vdW and RPBE are single points on those structures. optB88-vdW is close kin to rev-vdW-DF2, so their agreement shows little. RPBE has no dispersion, so it binds large fragments too weakly, to the slab and to each other. A star marks what is adsorbed. Energies are electronic, with no zero-point energy unless they say so. PET-MAD ran with D3 dispersion. The slab is Ti24Si48, with its lowest 30 atoms held, in a cell of 1.36 nm² by 22.5 Å, with a dipole correction. Its k-mesh is 2×2 shifted for structures and 3×3 for energies, which are extrapolated from a Gaussian smearing of 0.2 eV. Each energy had a search for lower electronic states. rev-vdW-DF2's also tested for a magnet, and the other methods have spin only where it found one. In a bond or a structure the slab's atoms are marked (s) and the layer's (l), and z is from the slab's highest atom under the layer alone. Atoms count as bonded within 1.22 times the sum of their covalent radii plus 0.1 Å, and hollows of different stacking aren't told apart. Wavenumbers are with the slab held still, so by the reduced mass the stretch of a bond to one of its atoms is too low, by up to about half where that atom is much the lighter. The layer is held still too, so the stretch of a heavy atom's bond to one of its light atoms can be several times too low. The layer serves as the surface. Its atoms stay near their places in the lowest arrangement found in which all touch the slab, and none of the slab's moves by over about 1.8 Å. Each energy is taken against that layer alone. Whatever the equation names is added to the whole layer. Whether such a layer would form, or last at a process's temperature, isn't tested here.", "the_layer_alone_in_rev-vdW-DF2": {"copies_by_their_bonds": {"Si to 4 Si and 2 Ti": 6, "Si to 2 Si and 1 Ti": 6, "Si to 3 Si and 1 Ti": 3, "Si to 1 Si": 3}, "contacts_of_bonding_length_between_copies": {"Si–Si": 27}, "it_rebuilds_the_face": "It moves atoms of the slab by up to about 1.1 Å."}, "known_errors": ["Against 9 binding energies of H, O and small molecules on Ru, Rh and Ir, derived from measurements, the mean absolute error was 0.33 eV (29% of the mean size) in rev-vdW-DF2, 0.49 (43%) in r²SCAN+rVV10, 0.33 (29%) in optB88-vdW and 0.29 (25%) in RPBE. In rev-vdW-DF2, all of them were too strong. RPBE's error is mostly that of NH₃ and two alkanes, which it binds too weakly or not at all. In rev-vdW-DF2, 7 differences between them of over 0.2 eV (0.61 on average) were 25% off, and 100% had the right sign. So rev-vdW-DF2 missed our pass mark (0.2 eV and 25%, with differences under 50% off and 85% right in sign). Trends between faces are barely tested. No measured case had a halogen, a precursor or a large ligand, or was on Mo or a compound.", "That check is of clean faces. Among spectators only two values were checked, water's binding among O on Ru and CO's barrier to burning among O on Rh (with 0.44 of a layer, against the measured 0.5), and the mean absolute error was 0.18 eV (20% of the mean size) in rev-vdW-DF2, 0.33 (37%) in r²SCAN+rVV10, 0.18 (21%) in optB88-vdW and 0.27 (30%) in RPBE. These are too few for a pass.", "A lower arrangement may exist. A fragment that is no step's reactant has seldom had such a start.", "Of 161 random states and tops on covered faces, a search twice as long from another seed found one lower by over 0.1 eV for 29 (18%), by 1.12 eV at most, and only a higher one for 25. It found one for 1 of the 2 that had none.", "In 14 random cases with no spin in the narrower cells, VASP's r²SCAN+rVV10 gave the saddles' heights over their two ends within 0.008 eV of this program's on average (1.0% of their mean size), and 0.04 eV at worst."], "search": "The learned potential PET-MAD relaxed 32 starts. Another learned potential relaxed the lowest again, with more starts. DFT relaxed 4 of the proposed structures.", "reaction": "CH4(g) → C* + 2 H2(g)", "its_energy_eV": {"covered": {"rev-vdW-DF2": 1.46, "r²SCAN+rVV10": 1.52, "optB88-vdW": 1.41, "RPBE": 1.88, "range": "0.47 eV, 30% of their mean size (0.11 eV without RPBE)", "signs": "agree"}, "clean": {"rev-vdW-DF2": 1.51, "r²SCAN+rVV10": 1.76, "optB88-vdW": 1.49, "RPBE": 1.9}}, "rise_from_the_clean_face_eV": {"rev-vdW-DF2": -0.06, "r²SCAN+rVV10": -0.24, "optB88-vdW": -0.08, "RPBE": -0.03, "range": "0.21 eV, 205% of their mean size (0.18 eV without RPBE)", "signs": "too near zero to tell"}, "in_rev-vdW-DF2": {"bonded": "C to 4 Si", "bonded_on_the_clean_face": "C to 3 Si and 2 Ti", "bonds_to_the_slab_Å": {"C1–Si(l)": [1.86, 1.9, 2.03], "C1–Si(s)": [1.93]}, "bader_charge_e": -2.5, "work_function_eV": {"the_layer_alone": 4.98, "with_it": 4.82}, "wavenumbers_cm-1": "334 601 708", "structure_Å": "C1 0.00 0.00 1.31; Si(s) 0.95 0.90 -0.10; Si(l) -0.10 -1.85 1.16; Si(l) -1.59 1.03 1.19; Si(l) 1.79 0.31 2.22"}, "notes_on_the_results": {"doubts": ["C* on the clean face moves an atom of the slab by 1.31 Å, so it doesn't simply lie on the face as that was cut."]}, "run_times": ["a search for a fragment's layers with the learned potential PET-MAD (102 atoms): 2,171 s on 16 vCPUs (AMD EPYC).", "anneals by molecular dynamics, and relaxations with a learned potential, and not DFT (90 atoms): 84 s on one shared H100.", "relaxations with a learned potential, and not DFT, 2 runs (90 to 91 atoms): 1 to 9 s each on one shared H100.", "rev-vdW-DF2 relaxation of a slab in our DFT code, 9 runs (90 to 91 atoms): 55 to 295 s each on 16 vCPUs (AMD EPYC, Intel Xeon).", "rev-vdW-DF2 single point on a slab in our DFT code, with a search for lower electronic states, 3 runs (90 to 91 atoms): 21 to 316 s each on 16 vCPUs (AMD EPYC).", "a search for a fragment's poses with the learned potential PET-MAD (91 atoms): 90 s on 16 vCPUs (AMD EPYC).", "r²SCAN+rVV10 single point on a slab in our DFT code, with a search for lower electronic states, 2 runs (90 to 91 atoms): 149 to 176 s each on 16 vCPUs (AMD EPYC).", "optB88-vdW single point on a slab in our DFT code, with a search for lower electronic states, 2 runs (90 to 91 atoms): 47 to 116 s each on 16 vCPUs (AMD EPYC, Intel Xeon).", "RPBE single point on a slab in our DFT code, with a search for lower electronic states, 2 runs (90 to 91 atoms): 29 to 39 s each on 16 vCPUs (AMD EPYC).", "rev-vdW-DF2 force constants of an adsorbate by finite differences in our DFT code (91 atoms): 219 s on 16 vCPUs (Intel Xeon)."]}